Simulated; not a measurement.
{"formula": "CuBe2GaS4", "space_group": "I-42m", "property": "orbital make-up of the electronic states", "method": {"name": "r²SCAN, with Löwdin's projections of the states", "program": "our DFT code", "known_error": "In our tests on 61 crystals, our DFT code and VASP agreed within 0.05 eV on a centre and 1 point on a share nine times in ten, but another choice of orbitals often changes a share by 10 to 60% of itself, and typically moves a centre by 0.1 eV, or by 0.3 for an early metal's d and 0.7 for a metal's p."}, "notes": ["Our DFT code projects the states on free atoms' orbitals, made orthogonal by Löwdin's method, and our own script averages over energy, so counts and shares are approximate.", "A shell's centre is the mean energy of the middle 80% of its filled states, over all its element's atoms, and its marks are the means around their 10% and 90% points. Its count includes its share of the bonds, so a formally empty shell has one too.", "Energies are from the valence-band top, and states are counted down to −12 eV, or −17 for Ga 4s, Ga 4p and S 3p. A shell may have gaps between its marks, so its centre is a mean and needn't be a level. Weight in a distant band can pull a mark far out, and the centre too.", "The shares of the highest filled and the lowest empty state are means over any states that are degenerate with them. Those within 0.3 eV can differ, since a flatter band nearby can outweigh that state.", "The remaining notes are on the crystal's structure and ground state.", "r²SCAN puts Cu's and Ag's filled d levels too high, so such a compound's gap is typically 0.6 to 1.1 eV too narrow, and can close."], "caution": "Some of these results are doubtful; see the notes after them.", "structure": {"cell": {"a": 5.076, "c": 10.202}, "sites": [["Cu", "2a", 0, 0, 0], ["Be", "4d", 0, 0.5, 0.25], ["Ga", "2b", 0, 0, 0.5], ["S", "8i", 0.2495, 0.2495, 0.1363]], "relaxed_in": "r²SCAN", "starting_structure": "a calculated one, made by putting other elements into a structure from the Materials Project or the Crystallography Open Database and relaxing it with the learned potential PET-OMat"}, "values": {"filled_shells": {"Cu 3d": {"electrons_per_atom": 9.8, "centre_eV": -1.42, "lower_mark_eV": -3.5, "upper_mark_eV": -0.4}, "Ga 4s": {"electrons_per_atom": 1.0, "centre_eV": -8.16, "lower_mark_eV": -14.4, "upper_mark_eV": -4.3}, "Ga 4p": {"electrons_per_atom": 1.7, "centre_eV": null, "lower_mark_eV": null, "upper_mark_eV": -2.3}, "S 3p": {"electrons_per_atom": 4.6, "centre_eV": -3.95, "lower_mark_eV": -6.3, "upper_mark_eV": -1.5}}, "shares_within_0.3_eV_of_the_valence_band_top_percent": {"Cu 3d": 52, "S 3p": 42, "the rest": 5}, "shares_within_0.3_eV_of_the_conduction_band_bottom_percent": {"Ga 4s": 26, "S 3p": 20, "Ga 4p": 11, "Cu 3d": 2, "the rest": 40}, "shares_of_the_highest_filled_state_percent": {"S 3p": 52, "Cu 3d": 44, "the rest": 4}, "shares_of_the_lowest_empty_state_percent": {"Ga 4s": 40, "S 3p": 29, "Cu 3d": 3, "the rest": 29}}, "ground_state": {"method": "r²SCAN", "program": "our DFT code", "energy_above_hull_meV_per_atom": 27, "magnetic_order": "none"}, "notes_on_the_results": {"notes": ["Part of Ga 4p lies far down, among the s bands, which pull its lower mark down to −13.8 eV, and can pull its centre too, which comes out at −6.70 eV, so neither is given as a value.", "The rest of the states lies in shells that aren't named, such as most elements' outer s, or in no orbital, as between the atoms. At the conduction-band bottom it is so large that the named shells are a poor description. Most metals' empty p shells aren't projected on, so their neighbours' counts and shares take in part of that weight."]}, "run_times": {"this_property": ["Our DFT code, r²SCAN single point with density of states (8 atoms, 6×6×6 k-mesh, 12×12×12 k-mesh for the density of states): 8 s on 16 vCPUs (AMD EPYC)."]}}